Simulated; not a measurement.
{"formula": "HgAl2Cl8", "space_group": "C2/c", "property": "effective masses", "method": {"name": "r²SCAN+rVV10 without spin–orbit coupling or phonons, as the bare bands' conductivity masses, averaged over each edge's carriers at 300 K", "program": "The DFT code and BoltzTraP2 26.3.1", "known_error": "We have no test on bands as narrow as its holes', whose masses depend strongly on the functional, and whose real carriers often hop as small polarons, while in our tests the electrons' masses of 12 semiconductors were 8% off HSE06's."}, "notes": ["A carrier's mass is the harmonic mean over directions.", "The distance to the next band is the least at one k-point, among the states within 0.1 eV of the edge.", "A density-of-states mass gives the effective density of states at 300 K, and can lie under the conductivity mass where a band isn't parabolic.", "The remaining notes are on the crystal's structure and ground state.", "The gap of a halide in r²SCAN+rVV10 is typically 25 to 35% too narrow, by our tests."], "caution": "The crystal's structure or ground state is in some doubt; see the notes after the results.", "values": {"electron_mass_mₑ": 1.3, "electron_masses_by_direction_mₑ": {"along b": 1.1, "at 2° from the normal to the bc plane": 1.4, "at 2° from c": 1.6}, "electron_density_of_states_mass_mₑ": 1.2, "effective_density_of_conduction_states_at_300_K_per_cm3": 3.2e+19, "conduction_bottom_at": "Γ", "distance_to_the_next_conduction_band_eV": 0.29, "hole_mass_mₑ": 5.7, "hole_masses_by_direction_mₑ": {"at 18° from a": 4.6, "along b": 5.5, "at 18° from the normal to the ab plane": 7.9}, "hole_density_of_states_mass_mₑ": 7.7, "effective_density_of_valence_states_at_300_K_per_cm3": 5.4e+20, "valence_top_at": "Γ", "distance_to_the_next_valence_band_eV": 0.0}, "structure": {"cell": {"a": 17.164, "b": 7.723, "c": 11.791, "beta": 132.18}, "sites": [["Hg", "4e", 0, 0.0319, 0.25], ["Al", "8f", 0.0913, 0.2644, 0.0341], ["Cl", "8f", 0.07, 0.234, 0.6779], ["Cl", "8f", 0.0996, 0.2706, 0.2268], ["Cl", "8f", 0.1632, 0.4896, 0.0425], ["Cl", "8f", 0.166, 0.0297, 0.0423]], "relaxed_in": "r²SCAN+rVV10", "starting_structure": "a calculated one from the Alexandria database"}, "ground_state": {"method": "r²SCAN+rVV10", "program": "dft", "energy_above_hull_meV_per_atom": 31, "magnetic_order": "none"}, "notes_on_the_results": {"notes": ["The remaining notes are on the crystal's structure and ground state.", "The crystal's relaxation moved far from the starting structure."]}, "run_times": {"this_property": ["r²SCAN+rVV10 single point with band energies, 5 runs (22 atoms, 18 k-points): from 8 s (bands at 32 k-points) to 34 s (bands at 212 k-points) on 16 vCPUs, summing to 2.2 min.", "BoltzTraP2, band interpolation and Boltzmann transport (22 atoms, 12 bands, 478 irreducible k-points): 7 s on 4 vCPUs (AMD EPYC).", "Together these used 36 vCPU-minutes."]}}